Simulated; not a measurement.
{"formula": "Pb2ZrTiO6", "space_group": "R3", "property": "spin–orbit splittings at the band edges", "method": {"name": "r²SCAN with spin–orbit coupling", "program": "dft", "known_error": "In our tests on 11 semiconductors with no atom heavier than tellurium, r²SCAN's split-off energies were typically 5% under the measured ones (in Carrier and Wei, arXiv:cond-mat/0403409), while its gaps are usually too narrow, and its spin splittings have had only one test against measurement (Sakano et al., arXiv:1205.3005)."}, "notes": ["The bands, and so the gap, were made self-consistent with spin–orbit coupling, with no atom moved.", "Coordinates of k are in the reciprocal axes of the conventional cell.", "The remaining notes are on the crystal's structure and ground state.", "In a wide-gap oxide of Ti, V, Nb, Ta, Mo or W, the gap in r²SCAN is typically 0 to 15% below the measured edge of absorption, by our tests.", "With spin–orbit coupling a gap in r²SCAN is usually too narrow, so it needn't be nearer the real one than the gap without."], "caution": "The crystal's structure or ground state is in some doubt; see the notes after the results.", "values": {"r²SCAN_gap_without_the_coupling_eV": 3.1, "r²SCAN_gap_with_the_coupling_eV": 2.97, "valence_top_at": "near k = (0.02, 0.02, 0)", "conduction_bottom_at": "near k = (0.02, 0.02, 0)", "valence_spin_splitting_meV": 6, "conduction_spin_splitting_meV": 7, "conduction_spin_splitting_coefficient_α_eV_Å": 0.15}, "structure": {"cell": {"a": 11.489, "c": 14.283}, "sites": [["Pb", "3a", 0, 0, 0], ["Pb", "3a", 0, 0, 0.4888], ["Pb", "9b", 0.0087, 0.5078, 0.9918], ["Pb", "9b", 0.1698, 0.3414, 0.8315], ["Zr", "3a", 0, 0, 0.7219], ["Zr", "9b", 0.1678, 0.3362, 0.5589], ["Ti", "3a", 0, 0, 0.2319], ["Ti", "9b", 0.0055, 0.5021, 0.7296], ["O", "9b", 0.0007, 0.7411, 0.4532], ["O", "9b", 0.0092, 0.2655, 0.9656], ["O", "9b", 0.0145, 0.7642, 0.9597], ["O", "9b", 0.0551, 0.8973, 0.6224], ["O", "9b", 0.0784, 0.1643, 0.1261], ["O", "9b", 0.0984, 0.4255, 0.1273], ["O", "9b", 0.164, 0.0874, 0.2912], ["O", "9b", 0.1784, 0.0735, 0.7905]], "relaxed_in": "r²SCAN", "starting_structure": "a calculated one from the Open Quantum Materials Database"}, "ground_state": {"method": "r²SCAN", "program": "dft", "energy_above_hull_meV_per_atom": 32, "magnetic_order": "none"}, "notes_on_the_results": {"notes": ["Without the coupling, the valence edge at Γ has three levels within 15 meV. With it, the second pair of levels there lies under 1 meV lower than the first, and the third 15 meV lower. The closest fit to one threefold level has a split-off energy of 1.0 meV. That doesn't count as a value, since unrelated levels can fit so small an energy by chance.", "Without the coupling, the conduction edge isn't a threefold level that lies clear of the other bands, so it gets no split-off energy.", "Spins at the valence edge: the next level's spin isn't opposed to the edge's. The edge and the nearest level with an opposed spin lie 6.3 meV apart. The edge lies 0.023 Å⁻¹ from Γ, where time reversal makes them meet, and 1.3 meV higher than the band there. At Γ the level is fourfold, or nearly, so no one linear coefficient describes it. In the directions that were tried, a step of 0.004 Å⁻¹ parts the two levels nearest the gap as an α of up to 0.06 eV Å would, which doesn't count.", "Spins at the conduction edge: the band's two branches lie 6.6 meV apart. The edge lies 0.023 Å⁻¹ from Γ, where time reversal makes them meet, and under 1 meV lower than the band there. Near Γ they part by 2αk, with a linear coefficient α of 0.15 eV Å across [0 0 1] and next to nothing along it. The spins keep mostly to one axis, along [0 0 1]. Their component along it makes up 95% of their squared length, with each direction of k weighted by its splitting squared. But the spin–orbit field that splits the branches keeps less to one axis than the spins do, since they follow it more fully along some axes than along others. The field's share, which is the largest α² over the sum of α² along α's three principal axes, is 49%, and counts as the overall share. Rashba's pattern makes up 5% of the spins' squared length, with the same weights.", "The remaining notes are on the crystal's structure and ground state.", "Another structure of this formula, one from the Materials Project in space group P4mm, lies 10 meV per atom below the crystal.", "The ground state's band edges weren't searched for again with spin–orbit coupling, so its gap with that may be too wide."]}, "run_times": {"this_property": ["r²SCAN+SOC single point with band energies (40 atoms, 3×3×3 k-mesh, with a search for the band edges over many further k-points): 2.4 min on 16 vCPUs (AMD EPYC)."]}}